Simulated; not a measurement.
{"formula": "Rb2LiVCl6", "space_group": "C2/m", "property": "magnetic ground state among collinear orders", "method": {"name": "r²SCAN+U+rVV10 (U = 1 eV on V)", "program": "dft", "known_error": "On oxides and halides with a U in our tests, it told rightly whether a magnet has a net moment or is an antiferromagnet in 158 of 184, missed measured ordered moments by 0.3 μB on average, and gave an order to 10 of 11 that really have none. Its competing phases and elements may have used any of our builds. Put on one zero, their energies agreed within 0.13 meV per atom in nine of ten, but about one magnetic run in fifty ended in another state."}, "notes": ["The moments are spins alone, and a site's is that within a sphere whose radius is about 0.4 of its atom's shortest bond.", "In our tests on five chlorides and bromides, the gap in r²SCAN with a U was up to 1.5 eV too narrow.", "With a U, an order of the d orbitals can distort a crystal far more than it really does."], "caution": "Some of these results are doubtful; see the notes after them.", "structure": {"cell": {"a": 12.007, "b": 6.915, "c": 5.943, "beta": 91.02}, "sites": [["Rb", "4i", 0.3322, 0, 0.2538], ["Li", "2a", 0, 0, 0], ["V", "2c", 0, 0, 0.5], ["Cl", "4i", 0.1615, 0, 0.7438], ["Cl", "8j", 0.0801, 0.2425, 0.2678]], "relaxed_in": "r²SCAN+U+rVV10 (U = 1 eV on V)", "starting_structure": "a calculated one from the Materials Project"}, "values": {"magnetic_order": "antiferromagnetic", "kind_of_order_is_decided_in_this_method": true, "net_moment_μB_per_formula_unit": 0.0, "site_moments_μB": {"V": [1.74, -1.74]}, "list_of_orders": [{"order": "the ground state's order (spins opposed in all of the V–V pairs at 5.94 Å and 2/3 at 6.92 Å)", "energy_meV_per_magnetic_atom": -1.1}, {"order": "spins opposed in all of the V–V pairs at 5.94 Å and none at 6.92 Å", "energy_meV_per_magnetic_atom": -1.0}, {"order": "spins opposed in none of the V–V pairs at 5.94 Å and 2/3 at 6.92 Å", "energy_meV_per_magnetic_atom": -0.1}, {"order": "parallel spins", "energy_meV_per_magnetic_atom": 0}]}, "ground_state": {"method": "r²SCAN+U+rVV10", "program": "dft", "energy_above_hull_meV_per_atom": 0}, "notes_on_the_results": {"notes": ["By their coarse meshes of k-points, the list's energies can be several meV off.", "The crystal's relaxation began in space group P-3m1 with 10 atoms in the primitive cell, and didn't keep that symmetry.", "Spins are opposed in all of the V–V pairs at 5.94 Å and in 2/3 at 6.92 Å. The spins form alternating (−1 1 1) layers, 4.2 Å apart.", "This is the lowest state found from seven collinear starts. The list's distances and energies, per V, are from rougher runs with fewer k-points, on the structure relaxed from parallel spins. With the full k-points, and relaxed only where that promised a gain, this state lies 1.1 meV per V below parallel spins. Relaxing this order promised next to no gain, so its structure is the one to which the parallel start relaxed. The list leaves out the state without moments, which lies at +1864.", "The electrons with a U may settle in several states, and this is the lowest that a search found in this cell. The orbitals with a U have less symmetry than the starting structure, and the atoms were free to follow. A run that starts from free atoms' orbitals, with high parallel spins, ends instead in a metal. That lies 38 meV per atom above the lowest state that a search of the orbitals finds, with both on a starting guess that a learned potential had relaxed and DFT hadn't."]}}